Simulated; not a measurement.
{"formula": "CuGaSnSe4", "space_group": "I-4", "property": "large polarons", "method": {"name": "r²SCAN+rVV10, by Fröhlich's model and Feynman's solution of it, from the band masses, the Born charges and the vibrations at Γ, with the response to a field in r²SCAN", "program": "dft", "known_error": "In our tests on six simple semiconductors and halides, the electrons' coupling lay within 20% of the value that follows from measurements in five (listed by Devreese, arXiv:cond-mat/0004497) and was half of it in CuCl (whose measured phonon we took from memory), and holes, edges of d or f bands and compounds of Pb, Bi or Po weren't tested."}, "notes": ["Spin–orbit coupling is left out. Where an edge is made of the levels of Sn or Se, other than s levels, it can change that carrier's mass severalfold, and the other values change with the mass.", "Masses are in electron masses, at the polar phonons' energy from each band edge, and α is the Fröhlich coupling. The model leaves out short-range forces, which can trap a carrier whatever its α.", "The remaining notes are on the crystal's structure and ground state.", "r²SCAN+rVV10 puts Cu's and Ag's filled d levels too high, so such a compound's gap is typically 0.6 to 1.1 eV too narrow, and can close."], "caution": "Some of these results are doubtful; see the notes after them.", "structure": {"cell": {"a": 5.562, "c": 11.108}, "sites": [["Cu", "2a", 0, 0, 0], ["Ga", "2b", 0, 0, 0.5], ["Sn", "2c", 0, 0.5, 0.25], ["Se", "8g", 0.2249, 0.2737, 0.8746]], "relaxed_in": "r²SCAN+rVV10", "starting_structure": "a calculated one from the Materials Project"}, "values": {"electron_frohlich_coupling": 0.199, "electron_polaron_binding_meV": 5.2, "electron_polaron_mass_m_e": 0.14, "hole_frohlich_coupling": 0.54, "hole_polaron_binding_meV": 14, "hole_polaron_mass_m_e": 0.87, "mean_longitudinal_polar_phonon_meV": 26}, "ground_state": {"method": "r²SCAN+rVV10", "program": "dft", "energy_above_hull_meV_per_atom": 12, "magnetic_order": "none"}, "notes_on_the_results": {"notes": ["ε∞ is 9.17 and ε₀ is 11.7, and 1/ε∞ − 1/ε₀, as a mean over directions, is 0.0236. The longitudinal polar modes that screen most lie between 15 and 32 meV.", "Electrons, at Γ: the conductivity mass is 0.13, and α uses ⟨√m⟩² = 0.13. Summed over the polar modes, α is 0.20, and with a mean phonon of 26 meV the length √(ħ/2mω) is 33.6 Å. The polaron is bound by 5.2 meV, and its mass is 0.14.", "Holes, at Γ: the conductivity mass is 0.79, and α uses ⟨√m⟩² = 0.96, over 3 bands. Summed over the polar modes, α is 0.54, and with a mean phonon of 26 meV the length √(ħ/2mω) is 12.3 Å. The polaron is bound by 14.1 meV, and its mass is 0.87. With the band's anisotropy, the coupling adds to the polaron's mass, to first order, as α = 0.60 would in a round band. By direction and band, the masses run from about 0.11 to 6.9 or more, so one mass stands for them only roughly.", "Each band within 0.12 eV of an edge is calculated out to 0.4 Å⁻¹ from it, and interpolated smoothly between the calculated directions. The conductivity mass is from the carriers' mean squared speed in those bands, by Boltzmann's weights. Their kT is set to two fifths of the phonons' energy, so that a parabolic band's current would be carried at that energy.", "For the coupling and the range of masses, a band is taken as a parabola in each direction, which understates α and the polaron's mass where it flattens further out. Where it doesn't reach the phonons' energy, the parabola is fitted where it comes nearest to that, and is rough. In the coupling, a split-off band counts by its Boltzmann factor at 300 K, or is left out if it's over 0.04 eV away and flat in some direction. A polaron's mass is the conductivity mass times the factor that Feynman's whole solution gives for the ellipsoid that best fits its band.", "With so narrow a calculated gap, ε∞ and a light band's mass can be far off, and the polarons' values with them."]}, "run_times": {"this_property": ["r²SCAN+rVV10 finite-difference Γ-point phonons with their ground state (7 atoms, 245 k-points): 2.6 min on 16 vCPUs (Intel Xeon).", "r²SCAN DFPT permittivity and Born charges with their ground state (7 atoms, 245 k-points, 980-point k-mesh for the density and further k-points of its own for the field's response): 62 s on 16 vCPUs (AMD EPYC).", "r²SCAN+rVV10 single point with band energies (7 atoms, 128 k-points, bands at 49 k-points): 65 s on 4 vCPUs (Intel Xeon).", "r²SCAN+rVV10 single point with band energies (7 atoms, 128 k-points, bands at 169 k-points): 55 s on 4 vCPUs (Intel Xeon).", "Together these used 67 vCPU-minutes."]}}